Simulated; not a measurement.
{"material": "Ge/Si₀.₇₁₈₇₅Ge₀.₂₁₈₇₅Sn₀.₀₆₂₅ on Si₀.₂₅Ge₀.₇₅(001)", "family": "junctions of silicon, germanium and tin", "design": {"substrate": "Si0.25Ge0.75", "face": "001", "first": "Ge", "second": "Si0.71875Ge0.21875Sn0.0625"}, "junction": "Ge/Si₀.₇₁₈₇₅Ge₀.₂₁₈₇₅Sn₀.₀₆₂₅ on Si₀.₂₅Ge₀.₇₅(001)", "substrate": "Si0.25Ge0.75", "face": "001", "method": "VASP. Each layer is strained to the substrate's lattice and relaxed in r²SCAN+rVV10. Its band edges are HSE06's, plus the shift that spin–orbit coupling gives the valence edge in r²SCAN. A superlattice of the two, relaxed in r²SCAN, lines them up. An alloy's conduction edge is the centre of its lowest unfolded valley. Its valence edge comes from the centre of its cell's three top levels, split again by the standard three-band formula, with its parents' calculated splitting under this strain and the cell's own strength of spin–orbit coupling.", "check_against_measurements": {"summary": "Against 19 measured junctions on (001), the barrier for holes missed by 0.10 eV on average, which passed narrowly. Most were measured by only one laboratory each, 17 have pure silicon as one side, and only three differ in tin, by up to 10%. The four barriers for electrons all join silicon to alloys with at most 35% germanium, so those in germanium-rich or tin alloys are unchecked, as are junctions of germanium with its tin alloys, the (110) face and the gaps.", "properties": {"barrier for holes": {"bar": "met", "least_change_taken_as_resolved": "0.2 eV"}, "barrier for electrons": {"bar": "missed, with only four measured junctions against the six needed, though those were 0.05 eV off on average", "least_change_taken_as_resolved": "0.2 eV"}}}, "limits": "The atoms are at rest and the interfaces abrupt. Each layer is taken as coherent and uniform, whether or not it could be grown so. This method's gaps are mostly too small, by up to about 0.3 eV in cubic III–V compounds, 0.5 in cubic II–VI ones and 0.9 in ZnO, so it can close a narrow gap that is really open. Against the centre of the top levels in cells of 256 atoms, in r²SCAN without spin–orbit coupling, an alloy's valence edge was mostly within 0.04 eV, but up to 0.12 too low in alloys of very unlike anions, whose highest, partly localised level lay up to 0.18 above it. The small cell also mixes the valleys, so the conduction edge can lie 0.3 eV above the cell's lowest level, and is then uncertain by about 0.1.", "definition": "A barrier is the step in energy that a carrier meets in passing from the first layer into the second, as the mean of the superlattice's two interfaces. For electrons it is the second layer's conduction edge less the first's, and for holes the first layer's valence edge less the second's.", "barriers_eV": {"HSE06": {"electrons": -0.406, "holes": 0.428}, "HSE06 with spin–orbit coupling": {"electrons": -0.406, "holes": 0.495}}, "alignment_as_calculated": "of type II, with electrons in the second layer and holes in the first, whose edges lie 0.30 eV apart", "first_layer": {"material": "Ge", "cell": "four atoms", "unstrained_a_by_Vegards_law_A": 5.65, "mean_strain_in_plane_percent": -0.96, "strain_along_growth_axis_percent": 0.76, "mean_tensile_stress_in_plane_GPa": -1.5, "mean_bond_lengths_A": {"Ge–Ge": 2.437}, "band_gap_eV": {"HSE06": 0.8, "HSE06 with spin–orbit coupling": 0.704}, "HSE06_valleys_above_conduction_edge_eV": {"L": [0.0, 0.0, 0.0, 0.0], "Δ": [0.13, 0.13, 0.3], "Γ": [0.17], "X": [0.34, 0.34, 0.48]}, "r2SCAN_splitting_of_top_two_valence_bands_eV": 0.078, "structure_before_relaxing": {"cell_A": [[3.957, 0.0, 0.0], [0.0, 3.957, 0.0], [0.0, 0.0, 5.701]], "symbols": ["Ge", "Ge", "Ge", "Ge"], "positions_A": [[0.0, 0.0, 0.713], [1.978, 0.0, 2.138], [1.978, 1.978, 3.563], [0.0, 1.978, 4.989]]}, "structure_after_relaxing": {"cell_A": [[3.957, 0.0, 0.0], [0.0, 3.957, 0.0], [0.0, 0.0, 5.693]], "symbols": ["Ge", "Ge", "Ge", "Ge"], "positions_A": [[0.0, -0.0, 0.712], [1.978, 0.0, 2.135], [1.978, 1.978, 3.558], [-0.0, 1.978, 4.981]]}}, "second_layer": {"material": "Si0.71875Ge0.21875Sn0.0625", "cell": "one special quasirandom structure of 32 atoms", "unstrained_a_by_Vegards_law_A": 5.548, "mean_strain_in_plane_percent": 0.87, "strain_along_growth_axis_percent": -0.85, "mean_tensile_stress_in_plane_GPa": 1.6, "mean_bond_lengths_A": {"Ge–Ge": 2.461, "Ge–Sn": 2.581, "Si–Ge": 2.403, "Si–Si": 2.377, "Si–Sn": 2.541}, "band_gap_eV": {"HSE06": 0.822, "HSE06 with spin–orbit coupling": 0.793}, "HSE06_valleys_above_conduction_edge_eV": {"Δ": [0.21, 0.21, 0.0], "X": [0.29, 0.31, 0.12], "L": [0.72, 0.7, 0.71, 0.72], "Γ": [1.84]}, "splitting_of_top_two_valence_bands_from_its_parents_under_this_strain_eV": 0.086, "small_cells_own_highest_level_above_the_valence_edge_eV": -0.021, "structure_before_relaxing": {"cell_A": [[7.914, 0.0, 0.0], [0.0, 7.914, 0.0], [0.0, 0.0, 11.007]], "symbols": ["Ge", "Ge", "Si", "Si", "Si", "Si", "Si", "Ge", "Si", "Si", "Si", "Si", "Si", "Ge", "Ge", "Si", "Si", "Si", "Si", "Si", "Si", "Si", "Si", "Ge", "Si", "Ge", "Sn", "Si", "Si", "Si", "Si", "Sn"], "positions_A": [[0.0, 0.0, 0.688], [1.978, 0.0, 2.064], [1.978, 1.978, 3.44], [0.0, 1.978, 4.815], [0.0, 0.0, 6.191], [1.978, 0.0, 7.567], [1.978, 1.978, 8.943], [0.0, 1.978, 10.319], [0.0, 3.957, 0.688], [1.978, 3.957, 2.064], [1.978, 5.935, 3.44], [0.0, 5.935, 4.815], [0.0, 3.957, 6.191], [1.978, 3.957, 7.567], [1.978, 5.935, 8.943], [0.0, 5.935, 10.319], [3.957, 0.0, 0.688], [5.935, 0.0, 2.064], [5.935, 1.978, 3.44], [3.957, 1.978, 4.815], [3.957, 0.0, 6.191], [5.935, 0.0, 7.567], [5.935, 1.978, 8.943], [3.957, 1.978, 10.319], [3.957, 3.957, 0.688], [5.935, 3.957, 2.064], [5.935, 5.935, 3.44], [3.957, 5.935, 4.815], [3.957, 3.957, 6.191], [5.935, 3.957, 7.567], [5.935, 5.935, 8.943], [3.957, 5.935, 10.319]]}, "structure_after_relaxing": {"cell_A": [[7.914, 0.0, 0.0], [0.0, 7.914, 0.0], [0.0, 0.0, 11.002]], "symbols": ["Ge", "Ge", "Si", "Si", "Si", "Si", "Si", "Ge", "Si", "Si", "Si", "Si", "Si", "Ge", "Ge", "Si", "Si", "Si", "Si", "Si", "Si", "Si", "Si", "Ge", "Si", "Ge", "Sn", "Si", "Si", "Si", "Si", "Sn"], "positions_A": [[-0.016, 0.0, 0.666], [1.983, 0.016, 2.13], [1.961, 2.007, 3.494], [-0.003, 1.976, 4.814], [0.02, 0.036, 6.183], [1.961, 0.052, 7.532], [1.979, 1.951, 8.908], [0.015, 2.003, 10.256], [0.037, 3.957, 0.662], [1.96, 3.94, 2.105], [1.982, 5.906, 3.483], [0.109, 5.937, 4.911], [-0.011, 3.923, 6.163], [1.965, 3.899, 7.528], [1.875, 5.961, 8.858], [-0.028, 5.913, 10.299], [3.967, 0.119, 0.769], [5.928, 0.136, 2.032], [5.953, 1.958, 3.484], [3.961, 1.98, 4.82], [3.939, 0.016, 6.21], [5.957, 0.009, 7.526], [5.935, 1.985, 8.885], [3.939, 1.977, 10.282], [3.915, 3.843, 0.763], [5.955, 3.826, 2.009], [5.928, 5.957, 3.464], [3.845, 5.933, 4.922], [3.969, 3.94, 6.191], [5.953, 3.946, 7.518], [6.046, 5.927, 8.831], [3.989, 5.94, 10.335]]}}, "superlattice_before_relaxing": {"cell_A": [[7.914, 0.0, 0.0], [0.0, 7.914, 0.0], [0.0, 0.0, 33.581]], "symbols": ["Ge", "Ge", "Ge", "Ge", "Ge", "Ge", "Ge", "Ge", "Ge", "Ge", "Ge", "Ge", "Ge", "Ge", "Ge", "Ge", "Ge", "Ge", "Ge", "Ge", "Ge", "Ge", "Ge", "Ge", "Ge", "Ge", "Ge", "Ge", "Ge", "Ge", "Ge", "Ge", "Ge", "Ge", "Ge", "Ge", "Ge", "Ge", "Ge", "Ge", "Ge", "Ge", "Ge", "Ge", "Ge", "Ge", "Ge", "Ge", "Ge", "Ge", "Si", "Si", "Si", "Si", "Si", "Ge", "Si", "Si", "Si", "Si", "Si", "Ge", "Ge", "Si", "Si", "Si", "Si", "Si", "Si", "Si", "Si", "Ge", "Si", "Ge", "Sn", "Si", "Si", "Si", "Si", "Sn", "Ge", "Ge", "Si", "Si", "Si", "Si", "Si", "Si", "Si", "Si", "Si", "Si", "Si", "Ge", "Sn", "Si"], "positions_A": [[0.0, 0.0, 0.712], [1.978, 0.0, 2.135], [1.978, 1.978, 3.558], [0.0, 1.978, 4.981], [0.0, 0.0, 6.404], [1.978, 0.0, 7.828], [1.978, 1.978, 9.251], [0.0, 1.978, 10.674], [0.0, 0.0, 12.097], [1.978, 0.0, 13.52], [1.978, 1.978, 14.944], [0.0, 1.978, 16.367], [0.0, 3.957, 0.712], [1.978, 3.957, 2.135], [1.978, 5.935, 3.558], [0.0, 5.935, 4.981], [0.0, 3.957, 6.404], [1.978, 3.957, 7.828], [1.978, 5.935, 9.251], [0.0, 5.935, 10.674], [0.0, 3.957, 12.097], [1.978, 3.957, 13.52], [1.978, 5.935, 14.944], [0.0, 5.935, 16.367], [3.957, 0.0, 0.712], [5.935, 0.0, 2.135], [5.935, 1.978, 3.558], [3.957, 1.978, 4.981], [3.957, 0.0, 6.404], [5.935, 0.0, 7.828], [5.935, 1.978, 9.251], [3.957, 1.978, 10.674], [3.957, 0.0, 12.097], [5.935, 0.0, 13.52], [5.935, 1.978, 14.944], [3.957, 1.978, 16.367], [3.957, 3.957, 0.712], [5.935, 3.957, 2.135], [5.935, 5.935, 3.558], [3.957, 5.935, 4.981], [3.957, 3.957, 6.404], [5.935, 3.957, 7.828], [5.935, 5.935, 9.251], [3.957, 5.935, 10.674], [3.957, 3.957, 12.097], [5.935, 3.957, 13.52], [5.935, 5.935, 14.944], [3.957, 5.935, 16.367], [7.898, 0.0, 17.744], [1.983, 0.016, 19.208], [1.961, 2.007, 20.572], [7.91, 1.976, 21.893], [0.02, 0.036, 23.261], [1.961, 0.052, 24.611], [1.979, 1.951, 25.987], [0.015, 2.003, 27.335], [0.037, 3.957, 17.74], [1.96, 3.94, 19.183], [1.982, 5.906, 20.562], [0.109, 5.937, 21.99], [7.903, 3.923, 23.242], [1.965, 3.899, 24.606], [1.875, 5.961, 25.936], [7.886, 5.913, 27.377], [3.967, 0.119, 17.847], [5.928, 0.136, 19.111], [5.953, 1.958, 20.562], [3.961, 1.98, 21.899], [3.939, 0.016, 23.289], [5.957, 0.009, 24.604], [5.935, 1.985, 25.963], [3.939, 1.977, 27.36], [3.915, 3.843, 17.841], [5.955, 3.826, 19.087], [5.928, 5.957, 20.543], [3.845, 5.933, 22.0], [3.969, 3.94, 23.269], [5.953, 3.946, 24.596], [6.046, 5.927, 25.909], [3.989, 5.94, 27.414], [7.898, 0.0, 28.746], [1.983, 0.016, 30.21], [1.961, 2.007, 31.574], [7.91, 1.976, 32.895], [0.037, 3.957, 28.742], [1.96, 3.94, 30.185], [1.982, 5.906, 31.564], [0.109, 5.937, 32.992], [3.967, 0.119, 28.849], [5.928, 0.136, 30.113], [5.953, 1.958, 31.564], [3.961, 1.98, 32.9], [3.915, 3.843, 28.843], [5.955, 3.826, 30.089], [5.928, 5.957, 31.545], [3.845, 5.933, 33.002]]}, "superlattice_after_relaxing": {"cell_A": [[7.914, 0.0, 0.0], [0.0, 7.914, 0.0], [0.0, 0.0, 33.581]], "symbols": ["Ge", "Ge", "Ge", "Ge", "Ge", "Ge", "Ge", "Ge", "Ge", "Ge", "Ge", "Ge", "Ge", "Ge", "Ge", "Ge", "Ge", "Ge", "Ge", "Ge", "Ge", "Ge", "Ge", "Ge", "Ge", "Ge", "Ge", "Ge", "Ge", "Ge", "Ge", "Ge", "Ge", "Ge", "Ge", "Ge", "Ge", "Ge", "Ge", "Ge", "Ge", "Ge", "Ge", "Ge", "Ge", "Ge", "Ge", "Ge", "Ge", "Ge", "Si", "Si", "Si", "Si", "Si", "Ge", "Si", "Si", "Si", "Si", "Si", "Ge", "Ge", "Si", "Si", "Si", "Si", "Si", "Si", "Si", "Si", "Ge", "Si", "Ge", "Sn", "Si", "Si", "Si", "Si", "Sn", "Ge", "Ge", "Si", "Si", "Si", "Si", "Si", "Si", "Si", "Si", "Si", "Si", "Si", "Ge", "Sn", "Si"], "positions_A": [[0.033, 0.01, 0.712], [1.981, 0.029, 2.171], [1.977, 1.977, 3.613], [-0.02, 1.976, 4.997], [-0.007, -0.006, 6.413], [1.975, 0.0, 7.837], [1.976, 1.977, 9.269], [-0.001, 1.98, 10.702], [-0.008, -0.004, 12.126], [1.979, -0.013, 13.535], [1.986, 1.982, 14.919], [0.041, 2.014, 16.365], [0.021, 3.941, 0.718], [1.978, 3.924, 2.168], [1.982, 5.933, 3.556], [-0.005, 5.935, 4.976], [-0.008, 3.96, 6.413], [1.976, 3.957, 7.839], [1.977, 5.938, 9.267], [-0.004, 5.938, 10.693], [-0.002, 3.965, 12.123], [1.987, 3.975, 13.533], [1.985, 5.939, 14.985], [0.006, 5.908, 16.416], [3.918, 0.022, 0.69], [5.927, -0.007, 2.099], [5.932, 1.972, 3.539], [3.972, 1.976, 4.999], [3.961, -0.004, 6.419], [5.937, -0.003, 7.846], [5.938, 1.978, 9.27], [3.958, 1.976, 10.696], [3.967, -0.004, 12.126], [5.937, 0.002, 13.574], [5.931, 1.995, 14.99], [3.919, 1.986, 16.388], [3.93, 3.928, 0.709], [5.93, 3.958, 2.118], [5.927, 5.938, 3.545], [3.957, 5.935, 4.986], [3.963, 3.958, 6.418], [5.936, 3.96, 7.847], [5.937, 5.937, 9.268], [3.962, 5.941, 10.688], [3.961, 3.965, 12.109], [5.929, 3.96, 13.547], [5.933, 5.925, 14.993], [3.956, 5.937, 16.435], [7.919, 0.029, 17.784], [2.013, 0.001, 19.21], [1.996, 2.007, 20.556], [7.908, 1.974, 21.842], [0.02, 0.045, 23.238], [1.958, 0.055, 24.594], [1.978, 1.949, 25.972], [0.012, 2.001, 27.317], [0.053, 3.936, 17.792], [1.987, 3.956, 19.19], [1.987, 5.907, 20.575], [0.11, 5.938, 21.987], [7.902, 3.913, 23.216], [1.963, 3.894, 24.588], [1.872, 5.961, 25.918], [7.883, 5.913, 27.358], [3.955, 0.026, 17.776], [5.906, 0.12, 19.079], [5.922, 1.955, 20.524], [3.967, 1.979, 21.902], [3.943, 0.016, 23.285], [5.962, 0.012, 24.589], [5.936, 1.984, 25.947], [3.941, 1.974, 27.343], [3.91, 3.941, 17.784], [5.933, 3.843, 19.07], [5.932, 5.962, 20.54], [3.852, 5.934, 22.002], [3.975, 3.941, 23.264], [5.958, 3.942, 24.581], [6.049, 5.926, 25.889], [3.992, 5.941, 27.397], [7.89, -0.001, 28.728], [1.977, 0.016, 30.184], [1.948, 2.008, 31.547], [7.92, 1.979, 32.903], [0.032, 3.957, 28.718], [1.953, 3.937, 30.155], [1.977, 5.901, 31.527], [0.119, 5.929, 32.959], [3.971, 0.12, 28.837], [5.93, 0.137, 30.11], [5.961, 1.964, 31.562], [3.945, 1.985, 32.855], [3.916, 3.84, 28.825], [5.957, 3.823, 30.072], [5.925, 5.95, 31.535], [3.827, 5.922, 32.966]]}, "run_times": ["r²SCAN+rVV10 relaxation of a strained layer in VASP, 2 runs (4 to 32 atoms): 183 to 978 s each on 16 vCPUs (AMD EPYC, Intel Xeon).", "r²SCAN and HSE06 levels of a strained layer in VASP, 2 runs (4 to 32 atoms): 183 to 737 s each on 16 vCPUs (AMD EPYC, Intel Xeon).", "r²SCAN levels of a strained layer, without and with spin–orbit coupling, in VASP, 2 runs (4 to 32 atoms): 90 to 467 s each on 16 vCPUs (AMD EPYC).", "r²SCAN relaxation of the superlattice in VASP (96 atoms): 1,086 s on 60 vCPUs (AMD EPYC)."]}